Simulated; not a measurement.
{"formula": "Cd3ZnO4", "space_group": "Pmn2_1", "property": "self-trapping of a carrier as a small polaron", "of": {"carrier": "hole"}, "method": {"name": "r²SCAN supercell at one k-point, searched from several distortions in PBEsol, with the carrier's self-interaction avoided by taking its energy from an orbital of the distorted, neutral cell and its forces from a run with a twentieth of it", "program": "VASP 6.6.1, with our DFT code for the permittivities", "known_error": "In 34 cases in oxides and halides, of which only three were free holes, it agreed with measurement on whether a carrier traps itself."}, "notes": ["Only a few of the crystal's bonds and sites were distorted, so a trap elsewhere isn't ruled out.", "The remaining notes are on the crystal's structure and ground state.", "The gap of an oxide of Zn, Cd, In or tetravalent Sn in r²SCAN is often half the real one."], "caution": "Some of these results are doubtful; see the notes after them.", "structure": {"cell": {"a": 7.052, "b": 6.117, "c": 5.57}, "sites": [["Cd", "2a", 0, 0.1581, 0], ["Cd", "4b", 0.2477, 0.3307, 0.498], ["Zn", "2a", 0, 0.8292, 0.4963], ["O", "2a", 0, 0.1361, 0.6028], ["O", "2a", 0, 0.8259, 0.1433], ["O", "4b", 0.233, 0.6771, 0.6003]], "relaxed_in": "r²SCAN", "starting_structure": "a calculated one from the Alexandria database"}, "values": {"trapping_energy_eV": 0.0}, "ground_state": {"method": "r²SCAN", "program": "our DFT code", "energy_above_hull_meV_per_atom": 62, "magnetic_order": "none"}, "notes_on_the_results": {"notes": ["The supercell has 64 atoms, and its images lie 10.9 Å apart. In that cell, at one mean-value k-point, away from Γ, VASP relaxed three starting distortions with PBEsol, in which none bound the hole, and then the likeliest of them with r²SCAN. In r²SCAN, at that k-point, the undistorted cell's highest filled orbital is 71% on O, 16% on Cd and 14% on Zn, counting only what lies within spheres about the atoms.", "No self-trapped hole was found. From the likeliest starting structure it spread too far to count as localised in both functionals, even when the forces that it exerts on the atoms were artificially increased. So the trapping energy is given as 0. A large polaron, wider than the cell, isn't ruled out.", "A starting distortion around a single atom was calculated for O, and for no other element. The valence-band top is mixed with Cd's 4d levels, which r²SCAN puts too high. That favours a free hole, so a hole that would trap itself may have been missed."]}, "run_times": {"this_property": ["Our DFT code, r²SCAN single point (16 atoms, 48 k-points): 9 s on 4 vCPUs (AMD EPYC 9R45).", "Our DFT code, r²SCAN DFPT permittivity and Born charges with their ground state (16 atoms, 36 k-points): 8.4 min on 4 vCPUs (AMD EPYC 9R45).", "Our DFT code, r²SCAN DFPT Γ-point phonons with their ground state (16 atoms, 36 k-points): 23 min on 16 vCPUs (AMD EPYC).", "pydefect, finite-size charge corrections: 2 s on 4 vCPUs (AMD EPYC)."]}}